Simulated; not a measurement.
{"formula": "Ca2RuN3", "space_group": "Cmce", "property": "altermagnetism and spin splitting", "method": {"name": "r²SCAN", "program": "dft", "known_error": "Its classing of a given order agreed with a second analysis for all 137 antiferromagnets in our tests, so it is as sure as the calculated order and structure."}, "caution": "The crystal's structure or ground state is in some doubt; see the notes after the results.", "values": {"is_altermagnet": false, "largest_spin_moment_within_a_sphere_μB": 0.28, "best_other_order_less_best_altermagnet_meV_per_magnetic_atom": -16}, "structure": {"cell": {"a": 5.521, "b": 10.727, "c": 11.76}, "sites": [["Ca", "8f", 0, 0.0456, 0.1441], ["Ca", "8f", 0, 0.1365, 0.5762], ["Ru", "8f", 0, 0.2467, 0.3432], ["N", "8e", 0.25, 0.3006, 0.25], ["N", "8f", 0, 0.0723, 0.362], ["N", "8f", 0, 0.1544, 0.9726]], "relaxed_in": "r²SCAN", "starting_structure": "a calculated one from the Materials Project"}, "ground_state": {"method": "r²SCAN", "program": "dft", "energy_above_hull_meV_per_atom": 109, "magnetic_order": "antiferromagnetic", "kind_of_order_is_decided_in_this_method": false}, "notes_on_the_results": {"notes": ["In the calculated order, spins are parallel out to 3.53 Å, and opposed in all of the Ru–Ru pairs at 4.61 Å and in none at 5.52 Å. The real crystal's pattern can be another.", "It isn't an altermagnet, since a translation takes one spin's atoms to the other's, which makes the two spins' bands the same at every k-point. Of the orders that were searched, the best altermagnet lies 16 meV per Ru higher. That compares the best order of each sort on the structure and k-points of the search's rougher runs, and so leaves out what each gains by relaxing.", "The remaining notes are on the crystal's structure and ground state.", "The magnetic order is undecided, since the lowest states are too close to rank with confidence. DFT often gives a metal weak moments that the real one lacks, so this one's may not be real."]}}